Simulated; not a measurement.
{"formula": "Pd5SnSb", "space_group": "P4/mmm", "property": "relaxed structure and formation energy", "method": {"name": "r²SCAN", "program": "dft", "known_error": "On alloys and other crystals with few anions or none in our tests, it missed measured formation enthalpies by 0.05 eV per atom and volumes by 1.5% on average. Its competing phases and elements may have used any of our builds. Put on one zero, their energies agreed within 0.13 meV per atom in nine of ten, but about one magnetic run in fifty ended in another state."}, "notes": ["A learned potential took the relaxation's first steps, and DFT finished it. No distortion of lower symmetry was looked for, except any that an order of spins or orbitals brings, so the crystal may be unstable against one.", "The values with spin–orbit coupling rest on a further run, with no atom moved. All the others leave it out.", "The hull is built from a list of measured and predicted phases of these elements, in the same method. Most of those were relaxed by a learned potential and then loosely by DFT, which in a few left the potential's cell as it was.", "In our tests the cohesive energies of 22 transition metals missed by 0.4 eV per atom on average, and a compound carries its elements' errors in proportion.", "The states at the Fermi level are averaged over about 0.1 eV.", "A label such as Pd1 counts that element's sites, in the structure's order.", "The formation energy is relative to fcc Pd (ferromagnetic in r²SCAN, unlike the real metal; the moments lower that metal by about 10 meV per Pd atom), grey Sn and rhombohedral Sb.", "Our list of phases has no other structure of this formula, so none was compared.", "r²SCAN puts grey tin, the reference for Sn, about 0.1 eV per atom too far below white tin, the metal (against the real difference in Mehl et al., arXiv:2010.07168). So a metal's formation energy can be about 0.1 eV too high for each Sn atom, as our fit to measured intermetallics also finds, with a wide scatter. That changes its energy above the hull only where elemental Sn is a competing phase."], "values": {"formation_energy_eV_per_atom": -0.472, "energy_above_hull_meV_per_atom": 10, "cohesive_energy_eV_per_atom": 4.23, "band_gap_eV": 0.0, "states_at_fermi_level_per_eV_per_atom": 0.39, "unenhanced_sommerfeld_coefficient_mJ_per_K2_per_mol_of_atoms": 0.92, "density_g_per_cm3": 10.56, "volume_Å3_per_atom": 17.35, "magnetic_order": "none", "formation_energy_with_spin_orbit_eV_per_atom": -0.465, "band_gap_with_spin_orbit_eV": 0.0, "states_at_fermi_level_with_spin_orbit_per_eV_per_atom": 0.39, "dimensions_of_bonding": 3, "is_polar": false, "nearest_neighbours_Å": {"Pd–Sb": 2.66, "Pd–Pd": 2.83, "Pd–Sn": 2.83}, "neighbours": {"Pd1": "8 Pd at 2.83 Å and 4 Sn at 2.86 Å [cuboctahedron]", "Pd2": "2 Sb at 2.66 Å, 6 Pd (2 at 2.83 and 4 at 2.86 Å) and 2 Sn at 2.83 Å", "Sn": "12 Pd (8 at 2.83 and 4 at 2.86 Å) [cuboctahedron]", "Sb": "8 Pd at 2.66 Å [cube]"}, "lowest_mixture_of_other_formulas": [{"formula": "Pd8Sb3", "space_group": "R-3c", "share_of_atoms": 0.524, "formation_energy_eV_per_atom": -0.45, "structure_is_from": "the Materials Project"}, {"formula": "Pd2Sn", "space_group": "Pnma", "share_of_atoms": 0.286, "formation_energy_eV_per_atom": -0.528, "structure_is_from": "the Materials Project"}, {"formula": "Pd3Sn", "space_group": "Pm-3m", "share_of_atoms": 0.191, "formation_energy_eV_per_atom": -0.5, "structure_is_from": "the Materials Project"}], "energy_above_that_mixture_meV_per_atom": 10}, "structure": {"cell": {"a": 4.051, "c": 7.4}, "sites": [["Pd", "1a", 0, 0, 0], ["Pd", "4i", 0, 0.5, 0.2671], ["Sn", "1c", 0.5, 0.5, 0], ["Sb", "1b", 0, 0, 0.5]], "relaxed_in": "r²SCAN", "before_relaxation": {"source": "a calculated one from the Alexandria database", "space_group": "P4/mmm", "cell": {"a": 4.077, "c": 7.492}, "sites": [["Pd", "1a", 0, 0, 0], ["Pd", "4i", 0, 0.5, 0.268], ["Sn", "1c", 0.5, 0.5, 0], ["Sb", "1b", 0, 0, 0.5]]}}, "notes_on_the_results": {"notes": ["The relaxed crystal is itself among the listed phases, one built by analogy with a form of Pd₅SnP.", "No lower state came from starting with parallel spins."]}, "run_times": {"relaxation_and_ground_state": ["The learned potential PET-MAD, first guess at the structure, which DFT may not use (7 atoms): 12 s on 4 vCPUs (AMD EPYC).", "r²SCAN single point, 5 runs (7 atoms): from 9 s (294 k-points, light settings) to 17 s (720 k-points) on 4 vCPUs (AMD EPYC), summing to 63 s.", "r²SCAN relaxation (7 atoms, 294 k-points, 6 steps): 18 s on 4 vCPUs (AMD EPYC).", "r²SCAN single point with band energies (7 atoms, 384 k-points, bands at 186 k-points): 17 s on 4 vCPUs (AMD EPYC).", "r²SCAN single point with density of states (7 atoms, 144 k-points, 1,152-point k-mesh for the density of states): 18 s on 4 vCPUs (AMD EPYC).", "r²SCAN+SOC single point with density of states (7 atoms, 144 k-points, 1,152-point k-mesh for the density of states): 16 s on 16 vCPUs (AMD EPYC).", "Together these used 13 vCPU-minutes."]}}